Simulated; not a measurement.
{"formula": "CuMg2InSe4", "space_group": "Cm", "property": "band gap under pressure", "method": {"name": "r²SCAN+rVV10, from cells of slightly less and more volume with the shape and atoms relaxed, at 0 K", "program": "dft", "known_error": "In our tests of r²SCAN on nine mostly stiff crystals without moments, the gap's dE/d ln V was on average 1.0 eV from the measured one and its dE/dP 7 meV per GPa, though a soft crystal's error per GPa can be many times that."}, "notes": ["The remaining notes are on the crystal's structure and ground state.", "r²SCAN+rVV10 puts Cu's and Ag's filled d levels too high, so such a compound's gap is typically 0.6 to 1.1 eV too narrow, and can close."], "values": {"gap_slope_with_pressure_meV_per_GPa": 53.6, "gap_slope_with_log_volume_eV": -2.96, "least_direct_gap_slope_with_log_volume_eV": -2.96, "hydrostatic_bulk_modulus_GPa": 55.3}, "structure": {"cell": {"a": 15.263, "b": 4.158, "c": 7.186, "beta": 118.16}, "sites": [["Cu", "2a", 0, 0, 0], ["Mg", "2a", 0.247, 0, 0.587], ["Mg", "2a", 0.743, 0, 0.0988], ["In", "2a", 0.4896, 0, 0.5177], ["Se", "2a", 0.1809, 0, 0.194], ["Se", "2a", 0.4372, 0, 0.809], ["Se", "2a", 0.6842, 0, 0.6994], ["Se", "2a", 0.9367, 0, 0.2609]], "relaxed_in": "r²SCAN+rVV10", "starting_structure": "a calculated one, made by putting other elements into a structure from the Materials Project or the Crystallography Open Database and relaxing it with the learned potential PET-OMat"}, "ground_state": {"method": "r²SCAN+rVV10", "program": "dft", "energy_above_hull_meV_per_atom": 45, "band_gap_eV": 0.25, "magnetic_order": "none"}, "notes_on_the_results": {"notes": ["With 1% less and more volume (steps of 0.01 in ln V), and the shape and atoms relaxed, the pressure changes by +0.56 and −0.54 GPa, which is a bulk modulus of 55.3 GPa. Each 1% of volume changes a by 0.34%, b by 0.33% and c by 0.33%, and the angles too.", "The r²SCAN+rVV10 gap changes by +30 meV when squeezed and by −29 meV when stretched, so dE/d ln V is −2.96 eV and dE/dP is 53.6 meV per GPa.", "The gap stays direct, so the least direct gap has nearly the same slope."]}, "run_times": {"this_property": ["r²SCAN+rVV10 relaxation in a fixed cell, 7 runs (8 atoms, 192 k-points): from 11 s (1 step) to 33 s (6 steps) on 16 vCPUs (AMD EPYC), summing to 2.7 min.", "r²SCAN+rVV10 single point with band energies, 3 runs (8 atoms): from 14 s (120 k-points, bands at 180 k-points) to 19 s (135 k-points, bands at 204 k-points) on 16 vCPUs (AMD EPYC), summing to 50 s.", "Together these used 57 vCPU-minutes."]}}